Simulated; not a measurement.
{"formula": "Zr2ZnAl3", "space_group": "R-3m", "property": "orbital make-up of the electronic states", "method": {"name": "r²SCAN, with Löwdin's projections of the states", "program": "our DFT code", "known_error": "In our tests on 61 crystals, our DFT code and VASP agreed within 0.05 eV on a centre and 1 point on a share nine times in ten, but another choice of orbitals often changes a share by 10 to 60% of itself, and typically moves a centre by 0.1 eV, or by 0.3 for an early metal's d and 0.7 for a metal's p."}, "notes": ["Our DFT code projects the states on free atoms' orbitals, made orthogonal by Löwdin's method, and our own script averages over energy, so counts and shares are approximate.", "A shell's centre is the mean energy of the middle 80% of its filled states, over all its element's atoms, and its marks are the means around their 10% and 90% points. Its count includes its share of the bonds, so a formally empty shell has one too.", "In our tests against measurement (in arXiv:1505.05245 and arXiv:2007.11150), r²SCAN put the d states of Zn and Cd 1.6 to 3.2 eV too high.", "Energies are from the Fermi level, and states are counted down to −17 eV. A shell may have gaps between its marks, so its centre is a mean and needn't be a level. Weight in a distant band can pull a mark far out, and the centre too.", "Densities of states are of both spins, and are converged to about 5%, except beside narrow peaks and in dips. Those at the Fermi level are averaged over about 0.1 eV, so beside a steep edge they take in its tail.", "The rest of the states lies in shells that aren't named, such as most elements' outer s, or in no orbital, as between the atoms. Most metals' empty p shells aren't projected on, so their neighbours' counts and shares take in part of that weight."], "values": {"filled_shells": {"Zr 4d": {"electrons_per_atom": 3.2, "centre_eV": -1.58, "lower_mark_eV": -4.8, "upper_mark_eV": -0.3}, "Zn 3d": {"electrons_per_atom": 9.9, "centre_eV": -7.61, "lower_mark_eV": -7.9, "upper_mark_eV": -7.4}, "Al 3p": {"electrons_per_atom": 2.5, "centre_eV": -3.39, "lower_mark_eV": -7.5, "upper_mark_eV": -0.9}}, "states_at_the_fermi_level_per_eV_per_atom": 0.42, "mean_states_per_eV_per_atom_in_ranges_from_the_fermi_level": {"−1.5 to 0 eV": 0.63, "−0.3 to 0 eV": 0.47, "0 to 0.3 eV": 0.52, "0 to 1.5 eV": 0.34}, "shares_at_the_fermi_level_percent": {"Zr 4d": 80, "Al 3p": 10, "Zn 3d": 1, "the rest": 10}, "states_at_the_fermi_level_per_eV_per_atom_of_its_element": {"Zr 4d": 1.01, "Zn 3d": 0.013, "Al 3p": 0.081}}, "structure": {"cell": {"a": 5.307, "c": 12.748}, "sites": [["Zr", "6c", 0, 0, 0.3756], ["Zn", "3a", 0, 0, 0], ["Al", "9d", 0.5, 0, 0.5]], "relaxed_in": "r²SCAN", "starting_structure": "a calculated one from the Materials Project"}, "ground_state": {"method": "r²SCAN", "program": "our DFT code", "energy_above_hull_meV_per_atom": 0, "magnetic_order": "none"}, "notes_on_the_results": {"notes": ["Within 1.5 eV of the Fermi level the density of states, per eV and atom and averaged over about 0.1 eV, is highest (0.88) at −0.45 eV. It stays above half of that from −2.68 to −0.12 eV, which reaches beyond those 1.5 eV. Within 1.5 eV of the Fermi level it is lowest (0.083) at +0.45 eV."]}, "run_times": {"this_property": ["Our DFT code, r²SCAN single point with density of states (6 atoms, 8×8×8 k-mesh, 15×15×15 k-mesh for the density of states): 10 s on 16 vCPUs (AMD EPYC)."]}}